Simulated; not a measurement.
{"formula": "MnBr2", "space_group": "P-3m1", "property": "relaxed structure and ground state", "method": {"name": "r²SCAN", "program": "VASP 6.6.1", "in_general": "The crystal is relaxed with density functional theory in VASP, a plane-wave PAW code, using r²SCAN, a meta-GGA functional, with spin. DFT starts from a learned potential's guess (PET-MAD or PET-OMat) where that lies near the starting structure, and from the starting structure too where the guess goes far. A few collinear magnetic orders are tried wherever a moment survives, and the relaxation keeps the starting symmetry unless such an order lowers it. All this is at 0 K, for perfectly ordered crystals, without zero-point energy, spin–orbit coupling, a Hubbard U or long-range dispersion forces. VASP gives the energies, forces and stresses, and our own optimiser moves the atoms and the cell, with the stress corrected for the finite cutoff."}, "caution": "Some of these results are doubtful; see the notes after them.", "structure": {"cell": {"a": 3.863, "c": 6.512}, "sites": [["Mn", "1a", 0, 0, 0], ["Br", "2d", "1/3", "2/3", 0.2317]], "relaxed_in": "r²SCAN", "starting_structure": "a calculated one from the Materials Project", "before_relaxation": {"space_group": "P-3m1", "cell": {"a": 3.871, "c": 6.483}, "sites": [["Mn", "1a", 0, 0, 0], ["Br", "2d", "1/3", "2/3", 0.2321]]}}, "values": {"volume_Å3_per_atom": 28.05, "density_g_per_cm3": 4.24, "formation_energy_eV_per_atom": -1.244, "cohesive_energy_eV_per_atom": 3.2, "band_gap_eV": 3.12, "least_direct_gap_eV": 3.15, "magnetic_order": "antiferromagnetic", "net_spin_moment_μB_per_formula_unit": 0.0, "largest_atomic_spin_moment_μB": 4.51}, "notes_on_the_results": {"notes": ["Relaxed MnBr₂: space group P-3m1, 3 atoms in the primitive cell, 28.05 Å³ per atom, 4.24 g/cm³", "Neighbours: Mn has 6 Br at 2.69 Å [MnBr₆ octahedron]. Br has 3 Mn at 2.69 Å. The shortest Mn–Mn distance is 3.86 Å.", "The strongest bonds, judged by their lengths, form layers, and the shortest contact between those is Br–Br at 4.15 Å.", "DFT ends in this structure both from the starting structure and from a learned potential's guess.", "Formation energy: −1.244 eV per atom, from antiferromagnetic δ-Mn (space group Im-3m, lower in r²SCAN than its usual form) and solid Br₂ (space group Cmce).", "Cohesive energy: 3.20 eV per atom, from free atoms. The elements' own are Mn 3.23, Br 1.32. These all leave out spin–orbit coupling, which usually lowers a free atom's energy more than a bound one's, and so would probably lower the crystal's cohesive energy by up to about 0.10 eV per atom.", "Magnetism: antiferromagnetic, with no net moment. Spins are opposed in 2/3 of the Mn–Mn pairs at 3.86 Å. The moments within atomic spheres, whose radii are about 0.4 of each atom's shortest bond and so grow with it, are Mn ±4.51 μB.", "This is the lowest state found from six collinear starts. On the structure relaxed from parallel spins, rougher runs with fewer k-points give the states these energies in meV per Mn, by the share of Mn–Mn pairs that are opposed: this order (2/3 at 3.87 Å, all at 6.50 Å and 1/3 at 6.70 Å), −4.1; 2/3 at 3.87 Å, none at 6.50 Å and 1/3 at 6.70 Å, −3.6; 2/3 at 3.87 Å, all at 6.50 Å and 2/3 at 6.70 Å, −1.6; 2/3 at 3.87 Å, none at 6.50 Å and 2/3 at 6.70 Å, −1.6; parallel, 0. With each relaxed and with the full k-points, this state lies 2.8 meV per Mn below parallel spins. The list leaves out further states, from −0.9 up.", "This order shifts atoms by up to 0.01 Å, which is averaged out in the structure above.", "Band gap (r²SCAN): 3.12 eV, indirect. The least direct gap is 3.15 eV. That is in the zone of the magnetic cell, which is 4 times as large as the crystal's primitive cell and folds its bands."]}, "run_times": {"this_calculation": ["VASP, r²SCAN single point, 11 runs (spin-polarised, light settings): from 65 s (3 atoms, 75 k-points) to 13 min (12 atoms, 48 k-points) on 4 vCPUs (Intel Xeon), summing to 37 min.", "VASP, r²SCAN single point (12 atoms, 72 k-points, spin-polarised): 16 min on 16 vCPUs (AMD EPYC).", "The learned potential PET-OMat, finite-difference Hessian to precondition DFT's relaxation, 7 runs: from 7 s (3 atoms) to 12 s (6 atoms) on 4 vCPUs, summing to 70 s.", "VASP, r²SCAN relaxation, 3 runs (3 atoms, spin-polarised): from 3.4 min (48 k-points, 3 steps) to 8.6 min (75 k-points, 7 steps) on 4 vCPUs (Intel Xeon), summing to 16 min.", "VASP, r²SCAN relaxation, 4 runs (spin-polarised, 3 steps): from 2.2 min (3 atoms, 288 k-points) to 31 min (12 atoms, 72 k-points) on 16 vCPUs (AMD EPYC), summing to 63 min.", "VASP, r²SCAN single point with band energies (12 atoms, 72 k-points, bands at 115 k-points, spin-polarised): 19 min on 16 vCPUs (AMD EPYC).", "Together these used 30 vCPU-hours."]}}